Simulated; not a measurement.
{"formula": "BaBiO3", "space_group": "R3", "property": "effective masses", "method": {"name": "r²SCAN without spin–orbit coupling or phonons, as the bare bands' conductivity masses, averaged over each edge's carriers at 300 K", "program": "The DFT code and BoltzTraP2 26.3.1", "known_error": "We have no test on bands as narrow as its holes', whose masses depend strongly on the functional, and whose real carriers often hop as small polarons, while in our tests the electrons' masses of 12 semiconductors were 8% off HSE06's."}, "notes": ["A carrier's mass is the harmonic mean over directions.", "The distance to the next band is the least at one k-point, among the states within 0.1 eV of the edge.", "Coordinates of k are in the reciprocal axes of the conventional cell.", "The remaining notes are on the crystal's structure and ground state.", "The gap in r²SCAN is typically 20 to 30% too narrow, by our tests."], "caution": "The crystal's structure or ground state is in some doubt; see the notes after the results.", "structure": {"cell": {"a": 6.119, "c": 16.812}, "sites": [["Ba", "3a", 0, 0, 0], ["Ba", "3a", 0, 0, 0.2595], ["Bi", "3a", 0, 0, 0.4737], ["Bi", "3a", 0, 0, 0.7827], ["O", "9b", 0.0659, 0.3884, 0.5281], ["O", "9b", 0.0804, 0.7446, 0.3841]], "relaxed_in": "r²SCAN", "starting_structure": "a calculated one from the Alexandria database"}, "values": {"electron_mass_mₑ": 2.8, "electron_masses_by_direction_mₑ": {"in the ab plane": 3.2, "along c": 2.3}, "electron_density_of_states_mass_mₑ": 5.2, "effective_density_of_conduction_states_at_300_K_per_cm3": 3e+20, "conduction_bottom_at": "zone-boundary point k = (0, 0.5, 1)", "distance_to_the_next_conduction_band_eV": 1.72, "hole_mass_mₑ": 5.0, "hole_masses_by_direction_mₑ": {"in the ab plane": 3.5, "along c": 41}, "hole_density_of_states_mass_mₑ": 13, "effective_density_of_valence_states_at_300_K_per_cm3": 1.2e+21, "valence_top_at": "near k = (0.61, −0.29, 0.72)", "distance_to_the_next_valence_band_eV": 0.93}, "ground_state": {"method": "r²SCAN", "program": "dft", "energy_above_hull_meV_per_atom": 91, "magnetic_order": "none"}, "notes_on_the_results": {"notes": ["The remaining notes are on the crystal's structure and ground state.", "The crystal lies 91 meV per atom above another structure of this formula, a measured one (COD 2100570) in space group C2/m."]}, "run_times": {"this_property": ["r²SCAN single point with band energies, 3 runs (10 atoms, 4×4×4 k-mesh): from 13 s (bands at 1 k-point) to 38 s (bands at 60 k-points) on 4 vCPUs (Intel Xeon), summing to 72 s.", "r²SCAN single point with band energies, 3 runs (10 atoms, 4×4×4 k-mesh): from 11 s (bands at 294 k-points) to 14 s (bands at 320 k-points) on 16 vCPUs, summing to 36 s.", "BoltzTraP2, band interpolation and Boltzmann transport (10 atoms, 2 bands, 334 irreducible k-points): 4 s on 4 vCPUs (Intel Xeon).", "Together these used 15 vCPU-minutes."]}}